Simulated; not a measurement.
{"formula": "Cs2MgCrS4", "space_group": "Fddd", "property": "refractive index and optical absorption", "method": {"name": "r²SCAN+rVV10 by independent particles, moved to HSE06's gap, without excitons, local fields, phonons or spin–orbit coupling", "program": "dft", "known_error": "We have no test on magnets, and in our tests on 54 other crystals with direct gaps over 1.2 eV, it missed the refractive index measured below the gap by 3% on average."}, "notes": ["In a magnet one shift for all transitions is crude, and those within an ion's own shell, which colour many such crystals, are missing.", "HSE06 can open a false gap in a magnetic chalcogenide, pnictide or intermetallic compound of V, Cr, Fe, Co or Ni that is really a metal, or make a real gap far too wide: in one of our tests three times the measured one.", "The onsets share the error of HSE06's gap. In our tests on 44 magnetic insulators of 3d metals, HSE06 missed the measured gap, mostly an edge of absorption, by 0.7 eV on average, and was usually too wide.", "The remaining notes are on the crystal's structure and ground state.", "Without a U, the gap in r²SCAN+rVV10 of a compound with moments on an open d shell can be several times too narrow.", "r²SCAN+rVV10 can choose the wrong magnetic order, or give one to a crystal that really has none."], "caution": "Some of these results are doubtful; see the notes after them.", "structure": {"origin_choice": 2, "cell": {"a": 5.885, "b": 13.647, "c": 24.489}, "sites": [["Cs", "16g", 0.125, 0.125, 0.3008], ["Mg", "8a", 0.125, 0.125, 0.125], ["Cr", "8b", 0.125, 0.125, 0.625], ["S", "32h", 0.0959, 0.2824, 0.8246]], "relaxed_in": "r²SCAN+rVV10", "starting_structure": "a calculated one from the Alexandria database"}, "values": {"refractive_index_at_long_wavelengths": 2.03, "electronic_permittivity": 4.14, "refractive_index_at_589_nm": 2.19, "refractive_index_at_589_nm_by_polarisation": {"along a": 2.25, "along b": 2.17, "along c": 2.16}, "birefringence_at_long_wavelengths": 0.089, "birefringence_at_589_nm": 0.096, "abbe_number": null, "onset_of_direct_absorption_at_1_per_μm_eV": 2.44, "onset_above_band_gap_eV": 0.09, "onset_of_direct_absorption_at_10_per_μm_eV": 2.65, "direct_absorption_at_589_nm_per_μm": 0, "efficiency_of_an_ideal_solar_cell_0.5_μm_thick_by_direct_absorption_percent": 12.9}, "ground_state": {"method": "r²SCAN+rVV10", "program": "dft", "energy_above_hull_meV_per_atom": 73, "magnetic_order": "antiferromagnetic"}, "notes_on_the_results": {"notes": ["Every transition is moved up by 1.09 eV, which makes the least direct gap 2.37 eV, as in HSE06. That is also its band gap, to within 0.02 eV.", "The transition across r²SCAN+rVV10's least direct gap is forbidden or nearly so: its Kane energy 2|p|²/m is under 0.01 eV. The first transition at that point whose mean Kane energy is 1 eV or more lies 2.53 eV higher.", "Some polarisation reaches 1 per μm at 2.41 eV, and at 2.68 eV all of them do, a spread of 0.28 eV. By axis, it is first reached at 2.41 eV along a, 2.45 eV along b and 2.47 eV along c.", "Up to 9 eV, the mean ε₂, smoothed by 0.1 eV, has 6 peaks, of which the lowest in energy and the most prominent are 2.1 at 2.7 eV, 3.4 at 4.7 eV, 4.7 at 6.0 eV and 3.8 at 6.9 eV.", "The mean index rises by 0.3691 from 656 to 486 nm, for an Abbe number of 3.2, which doesn't count, since the crystal absorbs at or near those wavelengths.", "Sunlight (AM1.5G) offers 8.2 mA/cm² above the band gap of 2.35 eV, of which a film 500 nm thick on a mirror, with no reflection at its front, absorbs 6.8. With only the radiative loss of a perfect absorber with that gap, a film's efficiency would be 12.9%.", "The order of its spins splits polarisations that the given structure makes alike, so the spread of the onsets is unsure, and the birefringence may owe something to that order."]}, "run_times": {"this_property": ["HSE06 single point with band energies (32 atoms, 6 k-points, bands at 8 k-points, spin-polarised): 1.9 min on 32 vCPUs (Intel Xeon).", "r²SCAN+rVV10 single point with independent-particle optics (32 atoms, 60 k-points, 323 bands, k·p interpolation between the k-points, spin-polarised): 7.5 min on 16 vCPUs (Intel Xeon).", "r²SCAN+rVV10 single point with independent-particle optics (32 atoms, 60 k-points, 1 k-point for the optics, 71 empty bands, spin-polarised): 2.5 min on 16 vCPUs (Intel Xeon).", "Together these used 3.7 vCPU-hours."]}}